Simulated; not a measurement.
{"formula": "BaAgP3O9", "space_group": "P2_12_12_1", "property": "point defect", "of": {"defect": "Ba on Ag's site"}, "method": {"name": "r²SCAN supercell at one k-point, searched from several starting structures in PBEsol, relaxed in VASP, given its energies by single points in our DFT code, corrected for its size, and set against HSE06's band edges", "program": "VASP 6.6.1 for the supercells' structures, with our DFT code for their energies, our DFT code for the band edges and the permittivity, and pydefect 0.10.1 for the correction", "known_error": "This sort of defect wasn't checked systematically, but donors' levels deeper than 0.1 eV were 0.4 eV from measured ones on average, and anion vacancies' 0.6 eV; formation energies were 0.5 eV off for Schottky and Frenkel pairs, nearly all in halides, and a like calculation of neutral oxygen vacancies was 0.8 eV off. All those tests but the oxygen vacancies' had VASP's energies for the supercells, and not our DFT code's. The cells weren't relaxed again in our DFT code, which would usually change the energies only slightly."}, "notes": ["Charges from +1 to −1 were calculated, in a supercell of 112 atoms whose images lie 11.8 Å apart. There, at one mean-value k-point, away from Γ, VASP relaxed eleven defect structures with PBEsol, and then, with r²SCAN, the best at each charge that the defect held. A relaxation stops, often at its first step in the second functional, once it is predicted to gain under 4 meV more in the first or 8 meV in the second, and that gain is counted. One that runs out of steps may have up to 50 meV left. The size correction (after Kumagai and Oba) uses a static permittivity of 6.3 to 7.2 by axis.", "This Ba has its usual valence at a charge of +1, so at −1 the last electrons may be trapped on the host's atoms beside it. Only the nearest neighbours are listed, so longer bonds may be left out. HSE06 often makes so wide a gap too narrow, by a few tenths of an eV or, in the widest, by over 2 eV, so levels may lie further from one edge or both than is given, and one just inside the true gap may be missed. The edges' error also passes into the formation energies of charged states, and of those with a shallow or localised carrier.", "The remaining notes are on the crystal's structure and ground state.", "r²SCAN puts Cu's and Ag's filled d levels too high, so such a compound's gap is typically 0.8 to 1.5 eV too narrow, and can close."], "caution": "Some of these results are doubtful; see the notes after them.", "structure": {"cell": {"a": 5.91, "b": 11.113, "c": 12.358}, "sites": [["Ag", "4a", 0.1029, 0.0166, 0.3665], ["Ba", "4a", 0.0958, 0.3904, 0.4187], ["P", "4a", 0.0896, 0.2956, 0.6854], ["P", "4a", 0.1055, 0.6537, 0.6432], ["P", "4a", 0.1113, 0.9138, 0.6317], ["O", "4a", -0.0075, 0.0627, 0.9308], ["O", "4a", 0.0139, 1.001, 0.5526], ["O", "4a", 0.0837, 0.1797, 0.763], ["O", "4a", 0.0766, 0.4021, 0.7732], ["O", "4a", 0.1062, 0.7815, 0.5806], ["O", "4a", 0.1154, 0.7979, 0.886], ["O", "4a", 0.1633, 0.0587, 0.1796], ["O", "4a", 0.1733, 0.3673, 0.1978], ["O", "4a", 0.1886, 0.6994, 0.1287]], "relaxed_in": "r²SCAN", "starting_structure": "a measured one from the Crystallography Open Database"}, "values": {"host_band_gap_eV": 5.13, "stable_charges": [1, -1], "transition_levels": [{"charges": "+1/-1", "above_valence_band_eV": 3.42, "below_conduction_band_eV": 1.71}], "formation_energy_with_fermi_level_at_valence_band_top_eV": {"+1": -0.56, "-1": 6.27}, "formation_energy_with_fermi_level_in_mid_gap_eV": 2.0, "growth_for_these_energies": {"favours_the_defect": "most", "chemical_potentials_from_elements_at_0_K_eV": {"Ba": -7.54, "Ag": 0.0}, "in_equilibrium_with": ["elemental Ag", "solid BaP₂O₆ from the Materials Project"]}, "opposite_growth": {"chemical_potentials_from_elements_at_0_K_eV": {"Ba": -8.5, "Ag": -0.47}, "in_equilibrium_with": ["O₂ gas at 1000 K and 1 bar", "solid AgPO₃ from the Materials Project", "solid Ba₂P₆O₁₇ from the Materials Project"], "adds_to_formation_energy_eV": 0.49}}, "ground_state": {"method": "r²SCAN", "program": "our DFT code", "energy_above_hull_meV_per_atom": 0, "magnetic_order": "none"}, "notes_on_the_results": {"notes": ["Aligned by the mean electrostatic potential, HSE06's valence-band top lies 1.03 eV below r²SCAN's, and its conduction-band bottom 0.46 eV above r²SCAN's, whose gap is 3.65 eV with the supercell's settings. Unless it is said below, a deep level stays put while those edges move, so its depth changes by that edge's shift.", "The formation energies and levels are from single points in our DFT code with r²SCAN, at the same k-point, on the structures that VASP relaxed: the perfect cell's and the defect's at charges of +1, 0 and −1, and also as the trapped electron distorts it. The elements' energies are our DFT code's too, as the chemical potentials are. The structures, the spins and the orbitals that decide which states count are VASP's. So are r²SCAN's own gap and band edges above.", "The level (+1/−1) takes more than one electron at once (negative U), and there the charge 0 lies 0.63 eV higher with its electron self-trapped (and its self-interaction taken out).", "At a charge of +1, it has 7 O at 2.57 to 2.98 Å, where Ag had 7 O at 2.36 to 3.13 Å. At a charge of −1, it has 8 O at 2.59 to 2.89 Å, where Ag had 6 O at 2.36 to 2.67 Å, and lies 0.5 Å off the site, and one P atom has moved 1.1 Å away from the defect's site.", "At a charge of −1 each of the search's usual starting structures that settled in PBEsol left the extra electrons in its conduction band, which lies too low, or just below it, in an orbital that reaches far from the defect. In the perfect supercell, the best of nine other k-points puts the lowest empty level 0.61 eV higher than the usual one does. So four distorted starting structures were relaxed again at that k-point, whose total energies can't be set against the usual one's. The lowest structure that kept those electrons localised was relaxed in r²SCAN at the usual k-point, and kept them there too. Their orbital's largest share, 46%, is on one Ag. In that structure one Ag and one P have closed up from 3.47 to 2.32 Å apart, and have 46% and 13% of the orbital.", "These further numbers aren't settled. The distortion that traps the electron costs 3.26 eV, so that its light would peak at 0.78 eV.", "With the Fermi level at the valence-band top, the formation energy is 3.48 eV at a charge of 0. By these runs that charge is never stable.", "O₂ is taken as no richer than at 1000 K and 1 bar, and all else is at 0 K. With the Fermi level less than 0.56 eV above the valence-band top its energy is below zero, so it would form until it had pushed the Fermi level back."]}, "run_times": {"this_property": ["Our DFT code, r²SCAN single point, 6 runs: from 58 s (112 atoms, 1 k-point, charged cell) to 1.9 min (112 atoms, 1 k-point, spin-polarised) on 4 vCPUs, summing to 7.7 min.", "Our DFT code, HSE06 single point with band energies (56 atoms, 8 k-points, bands at 1 k-point): 4.8 min on 32 vCPUs (AMD EPYC).", "Our DFT code, r²SCAN single point with band energies (56 atoms, 45 k-points, bands at 4 k-points): 41 s on 16 vCPUs (AMD EPYC).", "Our DFT code, r²SCAN single point with band energies (56 atoms, 45 k-points, bands at 12 k-points): 2.6 min on 4 vCPUs (Intel Xeon).", "Our DFT code, r²SCAN DFPT Γ-point phonons, permittivity and Born charges with their ground state (56 atoms, 12 k-points, further k-points of its own for the field's response): 6.8 min on 16 vCPUs (AMD EPYC).", "pydefect, finite-size charge corrections, 19 runs: 2 to 6 s each on 4 vCPUs, summing to 64 s.", "Its runs, timed or not, include those on the perfect crystal, and any on an element, but not those behind its hull of competing phases."]}}